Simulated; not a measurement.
{"title": "Selective deposition: the packing of a layer of SiH₃(nBu) [butylsilane] on bare Cu(111)", "series": [{"series": "Selective deposition: a layer of SiH₃(nBu) [butylsilane] on each surface", "what_changes": "the surface"}, {"series": "Selective deposition: a layer of each inhibitor on bare Cu(111)", "what_changes": "the inhibitor"}], "layer": "a layer of SiC₄H₁₁ from SiH₃(nBu), held by Si–Cu bonds", "equation": "SiH₃(nBu) → SiC₄H₁₁* + ½ H₂", "notation": "A star marks what is bound to the surface.", "method": {"slab": "The slab was cut from the bulk crystal, with 4 atomic layers. The lowest 2 are held at the bulk's places. Its pattern was then repeated in a wider cell. For this record DFT relaxed all but the 54 held atoms of the slab's 108 (Cu₁₀₈), in a periodic cell of 13.08 by 13.08 Å at 120° (1.48 nm²) that is 27.5 Å high.", "dft": "Plane-wave PAW DFT, with a cutoff of 510 eV (around which the plane waves fade out), a 2×2 mesh of k-points shifted from Γ by 0.5 and 0.5 of a step, Gaussian smearing of 0.2 eV and a dipole correction. Each gas is one molecule in a box, at the same cutoff. Structures were converged on r²SCAN+rVV10's own forces, nearly always to 0.04 eV/Å, and to 0.1 unless a doubt says otherwise, by our optimiser, in which a learned potential only chooses the next point. Each energy is then a single point with a search for lower electronic states, magnetic ones included. The values in optB88-vdW, rev-vdW-DF2 and RPBE are such single points on r²SCAN+rVV10's structures, and not those methods' own minima or saddles. RPBE has no dispersion term, so can put a state that dispersion binds, as it does a large adsorbed molecule, far too high.", "form": "Its form is the product of a first reaction on the clean face: scission of its Si–H bond. Our rule on r²SCAN+rVV10's rates picked it as the likeliest to last, of the forms that were calculated. The hydrogen that it leaves on the face is taken to go as H₂, with no barrier calculated. The fragment may well go on to lose more, which this layer leaves out.", "search": "Molecules were added one at a time, from 981 starts in all, which the potential PET-MAD (PET-MAD-S 1.6, learned from r²SCAN without spin), with D3(BJ) added, relaxed and ranked. The molecules could change their sites, and evenly spaced starts were tried too. The best were also annealed from 450 K with a second learned potential. At each listed coverage DFT took a few steps from the best few of each search, and relaxed the lowest. A lower packing may exist.", "warnings": "The optimiser's points go through the program's interface for dynamics, which can warn of a trajectory's energy whenever the search jumps to an unrelated structure. A real change of electronic state at a given structure shows against its single point, and is then listed as a doubt."}, "known_errors": ["This method's transition states missed our check against measurements: r²SCAN+rVV10 put 18 of 19, mostly of small molecules on silicon and metals, lower against the gas than experiments do, and was off by 0.38 eV on average (76% of their mean size, or 3.7 decades in a rate at 250 °C), and rev-vdW-DF2 by 0.30 eV (59%). A second check judged r²SCAN+rVV10's mean errors by pass marks that we fixed beforehand. Its measurements are mostly of small molecules, and its desorptions mostly of weakly bound ones, near 200 K. The 55 free-energy barriers to desorption from metals were 22% off, mostly too high, which passes, but is no better than guessing one value for all (rev-vdW-DF2 was 30% off, mostly too low, and misses). Without Au and Ag r²SCAN+rVV10's error is 32%, which would miss. The 31 on bare oxides and graphite were 18% off, which passes (rev-vdW-DF2 was 29% off, and misses). The 20 prefactors of desorption were 1.5 decades off, mostly too high, which only just passes, but is no better than guessing one value for all. The 16 free-energy barriers to a first reaction on metals were 26% off, mostly too low, which misses (rev-vdW-DF2 was 26% off, mostly too low, and misses). The 14 free-energy barriers to a layer's decomposition on metals were 51% off, mostly too high, which misses, and is no better than guessing one value for all (rev-vdW-DF2 was 50% off, and misses). The worst was four times too high, in a perfect layer that left its fragments no free site, and 3 more layers gave no value. The 10 chances that a precursor reacts at a collision were 4.2 decades off, too high in 8, which misses, and is no better than guessing one value for all (rev-vdW-DF2 was 4.0 decades off, too high in 8, and misses). About half of those references are our estimates from the dose that saturates a face, whereas the calculation is for its best site. The 12 chances that H₂ or CH₄ reacts at a collision with a metal were 1.6 decades off, too high in 12, which passes (rev-vdW-DF2 was 1.0 decades off, too high in 10, and passes). The 43 full layers' densities were 27% off, which misses. On metals the outcome was right for 42 of 43 molecules that react on heating, and 18 of 27 that leave whole, which misses. Another 5 of its slowest cases hadn't ended. No rate was checked for a precursor of Mo, Ru or Hf, on a native oxide, or for any precursor on a layer.", "Of 30 random early layers that were searched again, twice as hard and from another seed, 28 (nine on conductors) were compared in r²SCAN+rVV10, as the other two had since been given another form. The full layer's count changed in 10 (36%), by one molecule in seven and by two in three, so its density is rough. At the same coverage the mean energy of adding moved by 0.05 eV on average (4% of its mean size), either way. The first molecule's moved by over 0.1 eV in five, and by 0.69 eV (32%) at most.", "Every molecule takes one form, that of the first on the clean face, and counts only if it lies about as close to the face as that. Later reactions, such as further bonds to the face or cross-links, are left out, as are the barriers to adding each molecule. The cell holds a whole number of molecules, so the density comes in steps of 0.67 per nm². A real layer has disorder and gaps that so small a cell can't show.", "Energies are electronic ones, extrapolated to no smearing, with no zero-point, thermal or entropy terms and no spin–orbit coupling. They hold for this slab and coverage, and the slab's size wasn't varied for this case.", "These are calculated steps on ideal slabs, and no forecast of whether or where a film grows, even where the methods agree. A rule that we built on such steps called 22 of 50 published cases of selective deposition rightly (44%), where always saying “no selectivity” gets 25."], "coverages": {"about": "An energy of adding is the equation's, for each molecule that was added since the row before, and is negative where that is favourable. Heights are those of each molecule's top atom above the clean face's four highest heavy atoms. The hidden share and the widest opening (a circle's diameter) are of the molecules' van der Waals spheres, seen from straight above. The spacing is the mean distance to the nearest molecule's foot. Charges are Bader's, for each molecule's largest fragment. All but the energies are r²SCAN+rVV10's.", "in_order": [{"molecules": 0, "per_nm2": 0.0, "dipole_e_Å": 0.01, "work_function_eV": 4.95}, {"molecules": 1, "per_nm2": 0.7, "energy_of_adding_eV": {"r²SCAN+rVV10": -1.2, "rev-vdW-DF2": -0.78, "optB88-vdW": -0.72, "RPBE": 0.37}, "bonds_to_the_face": {"Si–Cu": {"for_each_molecule": 3.0, "mean_Å": 2.36}}, "heights_Å": [4.5], "spacing_Å": 13.1, "hidden_share": 0.25, "widest_opening_Å": 8.1, "charge_e": 0.03, "dipole_e_Å": 0.47, "work_function_eV": 4.38}, {"molecules": 2, "per_nm2": 1.3, "bonds_to_the_face": {"Si–Cu": {"for_each_molecule": 3.0, "mean_Å": 2.36}}, "heights_Å": [4.4, 4.5], "spacing_Å": 6.4, "hidden_share": 0.49, "widest_opening_Å": 6.8, "charge_e": 0.0, "dipole_e_Å": 0.77, "work_function_eV": 4.02}, {"molecules": 3, "per_nm2": 2.0, "bonds_to_the_face": {"Si–Cu": {"for_each_molecule": 3.0, "mean_Å": 2.41}}, "heights_Å": [4.3, 4.5, 4.5], "spacing_Å": 5.2, "hidden_share": 0.74, "widest_opening_Å": 3.8, "charge_e": -0.03, "dipole_e_Å": 0.87, "work_function_eV": 3.88}, {"molecules": 4, "per_nm2": 2.7, "bonds_to_the_face": {"Si–Cu": {"for_each_molecule": 3.0, "mean_Å": 2.4}}, "heights_Å": [4.5, 4.5, 4.8, 5.6], "spacing_Å": 4.4, "hidden_share": 0.91, "widest_opening_Å": 1.8, "charge_e": -0.02, "dipole_e_Å": 0.93, "work_function_eV": 3.81}, {"molecules": 5, "per_nm2": 3.4, "bonds_to_the_face": {"Si–Cu": {"for_each_molecule": 3.0, "mean_Å": 2.43}}, "heights_Å": [5.1, 5.3, 6.0, 7.0, 7.8], "spacing_Å": 4.5, "hidden_share": 0.96, "widest_opening_Å": 0.9, "charge_e": -0.02, "dipole_e_Å": 0.88, "work_function_eV": 3.86}, {"molecules": 6, "per_nm2": 4.0, "bonds_to_the_face": {"Si–Cu": {"for_each_molecule": 3.0, "mean_Å": 2.44}}, "heights_Å": [6.2, 6.2, 6.2, 6.4, 6.4, 6.4], "spacing_Å": 4.4, "hidden_share": 1.0, "widest_opening_Å": 0.1, "charge_e": -0.02, "dipole_e_Å": 0.88, "work_function_eV": 3.88}, {"molecules": 7, "per_nm2": 4.7, "bonds_to_the_face": {"Si–Cu": {"for_each_molecule": 3.0, "mean_Å": 2.42}}, "heights_Å": [7.4, 7.4, 7.6, 7.9, 7.9, 8.1, 8.1], "spacing_Å": 4.3, "hidden_share": 0.98, "widest_opening_Å": 0.7, "charge_e": -0.01, "dipole_e_Å": 1.04, "work_function_eV": 3.67}, {"molecules": 8, "per_nm2": 5.4, "bonds_to_the_face": {"Si–Cu": {"for_each_molecule": 3.0, "mean_Å": 2.4}}, "heights_Å": [8.2, 8.2, 8.2, 8.2, 8.2, 8.2, 8.2, 8.2], "spacing_Å": 4.3, "hidden_share": 0.93, "widest_opening_Å": 2.9, "charge_e": -0.03, "dipole_e_Å": 1.15, "work_function_eV": 3.54}, {"molecules": 9, "per_nm2": 6.1, "is": "the full layer", "bonds_to_the_face": {"Si–Cu": {"for_each_molecule": 3.0, "mean_Å": 2.4}}, "heights_Å": [8.2, 8.2, 8.2, 8.2, 8.2, 8.2, 8.2, 8.2, 8.2], "spacing_Å": 4.4, "hidden_share": 1.0, "widest_opening_Å": 0.0, "charge_e": -0.04, "dipole_e_Å": 1.18, "work_function_eV": 3.51}]}, "full_layer": {"criterion": "By our own criterion the layer is full once further molecules would each gain over 0.8 eV less than the first, on average. That is, roughly and within bounds of our own, how much more weakly a molecule could bind and still be taken up and stay at 200 °C.", "molecules": 9, "per_nm2": 6.1, "count_by_each_method_among_the_listed_coverages": {"r²SCAN+rVV10": 9, "rev-vdW-DF2": 9, "optB88-vdW": 9, "RPBE": 7}}, "values": [{"quantity": "the energy of adding the first molecule", "eV": {"r²SCAN+rVV10": -1.2, "rev-vdW-DF2": -0.78, "optB88-vdW": -0.72, "RPBE": 0.37}, "agreement": "The slab's 3 methods with dispersion agree on the sign, and span 0.48 eV, or 40% of r²SCAN+rVV10's value. RPBE, without dispersion, has the opposite sign to r²SCAN+rVV10."}, {"quantity": "the mean energy of adding a molecule, up to the full layer", "eV": {"r²SCAN+rVV10": -1.1, "rev-vdW-DF2": -0.8, "optB88-vdW": -0.84, "RPBE": 0.64}, "agreement": "The slab's 3 methods with dispersion agree on the sign, and span 0.30 eV, or 27% of r²SCAN+rVV10's value. RPBE, without dispersion, has the opposite sign to r²SCAN+rVV10."}], "notes": ["On a 3×3 mesh of k-points, r²SCAN+rVV10 moves the first molecule's energy by -0.04 eV (3%).", "On a 3×3 mesh of k-points, r²SCAN+rVV10 moves the full layer's mean energy by -0.01 eV (1%)."], "structure": {"about": "The full layer as r²SCAN+rVV10 relaxed it, in Å, without the hydrogens on carbon. The vacuum lies along +z.", "cell_in_the_plane": [[13.08, 0.0], [-6.54, 11.33]], "molecules": ["Si 6.35 1.25 14.05; H 7.33 2.42 14.16; H 7.34 0.09 14.17; C 6.24 1.24 19.49; C 5.41 1.24 18.21; C 6.25 1.24 16.94; C 5.39 1.25 15.68", "Si 4.17 5.02 14.05; H 5.16 6.19 14.15; H 5.16 3.87 14.18; C 4.06 5.04 19.49; C 3.23 5.05 18.21; C 4.07 5.04 16.94; C 3.21 5.04 15.68", "Si 1.99 8.80 14.05; H 2.97 9.97 14.16; H 2.98 7.64 14.16; C 1.88 8.81 19.49; C 1.05 8.80 18.21; C 1.89 8.81 16.94; C 1.02 8.79 15.68", "Si -2.37 1.25 14.05; H -1.39 2.42 14.15; H -1.38 0.09 14.17; C -2.48 1.27 19.49; C -3.31 1.26 18.21; C -2.47 1.27 16.94; C -3.34 1.25 15.68", "Si -4.55 5.02 14.05; H -3.57 6.19 14.16; H -3.56 3.87 14.16; C -4.66 5.03 19.49; C -5.49 5.02 18.21; C -4.65 5.03 16.94; C -5.52 5.02 15.68", "Si -6.73 8.80 14.05; H -5.75 9.97 14.15; H -5.74 7.64 14.17; C -6.84 8.79 19.49; C -7.67 8.81 18.21; C -6.83 8.79 16.94; C -7.70 8.80 15.68", "Si 1.99 1.25 14.05; H 2.97 2.42 14.17; H 2.98 0.09 14.16; C 1.88 1.26 19.49; C 1.05 1.24 18.21; C 1.89 1.26 16.94; C 1.02 1.24 15.68", "Si -0.19 5.02 14.05; H 0.80 6.19 14.15; H 0.80 3.86 14.17; C -0.30 5.01 19.49; C -1.13 5.03 18.21; C -0.29 5.01 16.94; C -1.15 5.03 15.68", "Si -2.37 8.80 14.05; H -1.39 9.97 14.15; H -1.38 7.64 14.17; C -2.48 8.82 19.49; C -3.31 8.82 18.21; C -2.47 8.81 16.94; C -3.34 8.81 15.68"], "atoms_of_the_face_that_they_are_bonded_to": "Cu -1.44 5.03 12.10; Cu -1.45 2.53 12.18; Cu 0.73 3.75 12.17; Cu 2.92 5.03 12.10; Cu 0.74 1.25 12.10; Cu 2.91 2.53 12.17; Cu 5.09 3.75 12.17; Cu 7.28 5.03 12.10; Cu -5.82 10.08 12.18; Cu 2.91 -0.02 12.17; Cu 5.10 1.25 12.10; Cu 7.27 2.53 12.18; Cu 9.45 3.75 12.17; Cu -3.62 8.80 12.10; Cu -1.45 10.08 12.18; Cu 7.27 -0.02 12.17; Cu 9.46 1.25 12.10; Cu -3.64 6.30 12.18; Cu -1.46 7.53 12.17; Cu 0.74 8.80 12.10; Cu 2.91 10.08 12.18; Cu 11.63 -0.02 12.17; Cu 0.73 6.30 12.18; Cu 2.91 7.53 12.17; Cu 5.10 8.80 12.10; Cu 5.09 6.30 12.18; Cu 7.27 7.53 12.17"}, "notes_on_the_results": {"doubts": ["With one more molecule, other bonds changed as DFT relaxed it, so a denser layer of further products may form."]}, "run_times": ["search for a layer's packing with the learned potential PET-MAD and D3(BJ), 10 runs (124 to 268 atoms): 379 to 1,620 s each on 32 vCPUs (AMD EPYC).", "r²SCAN+rVV10 relaxation, with the learned potential PET-MAD choosing the steps, 6 runs (108 to 268 atoms): 111 to 994 s each on 16 vCPUs (AMD EPYC, Intel Xeon).", "r²SCAN+rVV10 single point, with a search for lower electronic states, 15 runs (108 to 268 atoms): 1,065 to 3,346 s each on 16 vCPUs (AMD EPYC, Intel Xeon).", "anneals by molecular dynamics, and relaxations with a learned potential, and not DFT, 10 runs (124 to 268 atoms): 133 to 214 s each on one shared H100.", "r²SCAN+rVV10 start of a relaxation, with the learned potential PET-MAD choosing the steps, 48 runs (124 to 268 atoms): 148 to 1,889 s each on 16 vCPUs (AMD EPYC, Intel Xeon).", "r²SCAN+rVV10 relaxation of a molecule in the DFT code, with the learned potential PET-MAD choosing the steps, 2 runs (2 to 17 atoms): 13 to 76 s each on 8 vCPUs (AMD EPYC, Intel Xeon).", "r²SCAN+rVV10 single point of a molecule in the DFT code, with a search for lower electronic states, 2 runs (2 to 17 atoms): 14 to 83 s each on 8 vCPUs (AMD EPYC, Intel Xeon).", "search for a layer's weakest molecule with the learned potential PET-MAD and D3(BJ) (252 atoms): 79 s on 16 vCPUs (AMD EPYC).", "rev-vdW-DF2 single point, with a search for lower electronic states, 10 runs (108 to 252 atoms): 425 to 2,226 s each on 16 vCPUs (AMD EPYC, Intel Xeon).", "optB88-vdW single point, with a search for lower electronic states, 10 runs (108 to 252 atoms): 437 to 1,164 s each on 16 vCPUs (AMD EPYC, Intel Xeon).", "RPBE single point, with a search for lower electronic states, 10 runs (108 to 252 atoms): 497 to 1,166 s each on 16 vCPUs (AMD EPYC, Intel Xeon).", "rev-vdW-DF2 single point of a molecule in the DFT code, with a search for lower electronic states, 2 runs (2 to 17 atoms): 14 to 72 s each on 8 vCPUs (AMD EPYC, Intel Xeon).", "optB88-vdW single point of a molecule in the DFT code, with a search for lower electronic states, 2 runs (2 to 17 atoms): 14 to 77 s each on 8 vCPUs (AMD EPYC, Intel Xeon).", "RPBE single point of a molecule in the DFT code, with a search for lower electronic states, 2 runs (2 to 17 atoms): 7 to 44 s each on 8 vCPUs (AMD EPYC, Intel Xeon).", "r²SCAN+rVV10 single point, with a search for lower electronic states, 3 runs (108 to 252 atoms): 920 to 2,682 s each on 32 vCPUs (AMD EPYC, Intel Xeon)."]}